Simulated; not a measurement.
{"series": "dissociative adsorption, as the face changes (reaction: SiH₃Cl(g) → SiH₃* + Cl*; crystal: 4H-SiC; cover of the other sites: H)", "what_changes": "the face", "about": "These values are gathered from the members' own records, and the series may have further members that aren't given here. A pair of members is compared in the methods that have both. The methods disagree on it if two put it in opposite orders, each by more than any stated margin, and it's otherwise too close to tell if one is within that margin. Signs are counted likewise. A percentage is null where the mean size is within the margin. Agreement between methods doesn't show that they're right.", "quantities": [{"quantity": "the barrier from the lowest earlier minimum on the surface to the saddle, in eV", "methods_and_checks": ["Plane-wave PAW DFT on slabs in the DFT code, with no zero-point terms. A learned potential proposed the structures, r²SCAN+rVV10 converged them, and any other method is a single point on those. This sort of step missed our check against measurements. Against 3 measured activation energies of hydrides' and HCl's sticking on Si(001) and Ge(001), with zero-point terms added and the lowest of our mechanisms for each, r²SCAN+rVV10 was off by 0.33 eV on average (98% of their mean size), and too low in each. On the same structures the error was 0.26 eV (77%) in HSE06-D3(BJ), 0.21 eV (62%) in rev-vdW-DF2, 0.19 eV (57%) in RPBE. An apparent activation energy of sticking is only a rough measure of the saddle's energy from the gas. RPBE has no dispersion term, so can put a state that dispersion binds, as it does a large adsorbed molecule, far too high. The methods' agreement is therefore also counted without it."], "members": [{"member": "(000-1) with bilayer steps, at two neighbouring atoms of a step's edge (bare Si and bare Si)", "note": "No path was found."}, {"member": "(000-1), at two neighbouring top atoms (bare C and bare C)", "note": "Its own record lists a doubt. The program warned of one of its states in rev-vdW-DF2 and RPBE.", "r²SCAN+rVV10": 0.56, "HSE06-D3(BJ)": 0.56, "rev-vdW-DF2": 0.5, "RPBE": 0.77}, {"member": "(0001) with bilayer steps, at two neighbouring atoms of a step's edge (bare C and bare C)", "note": "No path was found."}, {"member": "(0001), at two neighbouring top atoms (bare Si and bare Si)", "note": "Its own record lists a doubt.", "r²SCAN+rVV10": 0.25, "HSE06-D3(BJ)": 0.21, "rev-vdW-DF2": 0.01, "RPBE": 0.27}, {"member": "(11-20), at two bonded surface atoms (bare Si and bare C)", "note": "A path with no barrier was found."}], "agreement": {"margin": 0.03, "all methods but RPBE": {"on_each_member's_sign": {"agree": 1, "disagree": 0, "too_close_to_tell": 1}, "on_each_pair's_order": {"agree": 1, "disagree": 0}}, "all methods": {"on_each_member's_sign": {"agree": 1, "disagree": 0, "too_close_to_tell": 1}, "on_each_pair's_order": {"agree": 1, "disagree": 0}}, "HSE06-D3(BJ) against r²SCAN+rVV10": {"on_each_member's_sign": {"agree": 2, "disagree": 0}, "on_each_pair's_order": {"agree": 1, "disagree": 0}, "mean_difference": -0.02, "mean_absolute_difference_as_percent_of_the_mean_size": 4.9, "mean_absolute_difference_in_changes_between_members_as_percent_of_their_mean_size": 12.9}, "rev-vdW-DF2 against r²SCAN+rVV10": {"on_each_member's_sign": {"agree": 1, "disagree": 0, "too_close_to_tell": 1}, "on_each_pair's_order": {"agree": 1, "disagree": 0}, "mean_difference": -0.15, "mean_absolute_difference_as_percent_of_the_mean_size": 37.0, "mean_absolute_difference_in_changes_between_members_as_percent_of_their_mean_size": 58.1}, "RPBE against r²SCAN+rVV10": {"on_each_member's_sign": {"agree": 2, "disagree": 0}, "on_each_pair's_order": {"agree": 1, "disagree": 0}, "mean_difference": 0.115, "mean_absolute_difference_as_percent_of_the_mean_size": 28.4, "mean_absolute_difference_in_changes_between_members_as_percent_of_their_mean_size": 61.3}}}, {"quantity": "the largest rise on the whole way from the reactants to the products, any desorption included, in eV", "methods_and_checks": ["Plane-wave PAW DFT on slabs in the DFT code, with no zero-point terms. A learned potential proposed the structures, r²SCAN+rVV10 converged them, and any other method is a single point on those. This sort of step missed our check against measurements. Against 3 measured activation energies of hydrides' and HCl's sticking on Si(001) and Ge(001), with zero-point terms added and the lowest of our mechanisms for each, r²SCAN+rVV10 was off by 0.33 eV on average (98% of their mean size), and too low in each. On the same structures the error was 0.26 eV (77%) in HSE06-D3(BJ), 0.21 eV (62%) in rev-vdW-DF2, 0.19 eV (57%) in RPBE. An apparent activation energy of sticking is only a rough measure of the saddle's energy from the gas. RPBE has no dispersion term, so can put a state that dispersion binds, as it does a large adsorbed molecule, far too high. The methods' agreement is therefore also counted without it."], "members": [{"member": "(000-1) with bilayer steps, at two neighbouring atoms of a step's edge (bare Si and bare Si)", "note": "No path was found."}, {"member": "(000-1), at two neighbouring top atoms (bare C and bare C)", "note": "Its own record lists a doubt. The program warned of one of its states in rev-vdW-DF2 and RPBE.", "r²SCAN+rVV10": 0.56, "HSE06-D3(BJ)": 0.56, "rev-vdW-DF2": 0.5, "RPBE": 0.97}, {"member": "(0001) with bilayer steps, at two neighbouring atoms of a step's edge (bare C and bare C)", "note": "No path was found."}, {"member": "(0001), at two neighbouring top atoms (bare Si and bare Si)", "note": "Its own record lists a doubt.", "r²SCAN+rVV10": 0.25, "HSE06-D3(BJ)": 0.21, "rev-vdW-DF2": 0.01, "RPBE": 0.43}, {"member": "(11-20), at two bonded surface atoms (bare Si and bare C)", "note": "A path with no barrier was found. The rise from the adsorbed complex is unknown."}], "agreement": {"margin": 0.03, "all methods but RPBE": {"on_each_member's_sign": {"agree": 1, "disagree": 0, "too_close_to_tell": 1}, "on_each_pair's_order": {"agree": 1, "disagree": 0}}, "all methods": {"on_each_member's_sign": {"agree": 1, "disagree": 0, "too_close_to_tell": 1}, "on_each_pair's_order": {"agree": 1, "disagree": 0}}, "HSE06-D3(BJ) against r²SCAN+rVV10": {"on_each_member's_sign": {"agree": 2, "disagree": 0}, "on_each_pair's_order": {"agree": 1, "disagree": 0}, "mean_difference": -0.02, "mean_absolute_difference_as_percent_of_the_mean_size": 4.9, "mean_absolute_difference_in_changes_between_members_as_percent_of_their_mean_size": 12.9}, "rev-vdW-DF2 against r²SCAN+rVV10": {"on_each_member's_sign": {"agree": 1, "disagree": 0, "too_close_to_tell": 1}, "on_each_pair's_order": {"agree": 1, "disagree": 0}, "mean_difference": -0.15, "mean_absolute_difference_as_percent_of_the_mean_size": 37.0, "mean_absolute_difference_in_changes_between_members_as_percent_of_their_mean_size": 58.1}, "RPBE against r²SCAN+rVV10": {"on_each_member's_sign": {"agree": 2, "disagree": 0}, "on_each_pair's_order": {"agree": 1, "disagree": 0}, "mean_difference": 0.295, "mean_absolute_difference_as_percent_of_the_mean_size": 72.8, "mean_absolute_difference_in_changes_between_members_as_percent_of_their_mean_size": 74.2}}}, {"quantity": "the saddle's energy from the gas, in eV", "methods_and_checks": ["Plane-wave PAW DFT on slabs in the DFT code, with no zero-point terms. A learned potential proposed the structures, r²SCAN+rVV10 converged them, and any other method is a single point on those. This sort of step missed our check against measurements. Against 3 measured activation energies of hydrides' and HCl's sticking on Si(001) and Ge(001), with zero-point terms added and the lowest of our mechanisms for each, r²SCAN+rVV10 was off by 0.33 eV on average (98% of their mean size), and too low in each. On the same structures the error was 0.26 eV (77%) in HSE06-D3(BJ), 0.21 eV (62%) in rev-vdW-DF2, 0.19 eV (57%) in RPBE. An apparent activation energy of sticking is only a rough measure of the saddle's energy from the gas. RPBE has no dispersion term, so can put a state that dispersion binds, as it does a large adsorbed molecule, far too high. The methods' agreement is therefore also counted without it."], "members": [{"member": "(000-1) with bilayer steps, at two neighbouring atoms of a step's edge (bare Si and bare Si)", "note": "No path was found."}, {"member": "(000-1), at two neighbouring top atoms (bare C and bare C)", "note": "Its own record lists a doubt. The program warned of one of its states in rev-vdW-DF2 and RPBE.", "r²SCAN+rVV10": 0.25, "HSE06-D3(BJ)": 0.1, "rev-vdW-DF2": 0.18, "RPBE": 0.97}, {"member": "(0001) with bilayer steps, at two neighbouring atoms of a step's edge (bare C and bare C)", "note": "No path was found."}, {"member": "(0001), at two neighbouring top atoms (bare Si and bare Si)", "note": "Its own record lists a doubt.", "r²SCAN+rVV10": 0.0, "HSE06-D3(BJ)": -0.19, "rev-vdW-DF2": -0.27, "RPBE": 0.43}, {"member": "(11-20), at two bonded surface atoms (bare Si and bare C)", "note": "A path with no barrier was found."}], "agreement": {"margin": 0.03, "all methods but RPBE": {"on_each_member's_sign": {"agree": 1, "disagree": 0, "too_close_to_tell": 1}, "on_each_pair's_order": {"agree": 1, "disagree": 0}}, "all methods": {"on_each_member's_sign": {"agree": 1, "disagree": 1}, "on_each_pair's_order": {"agree": 1, "disagree": 0}}, "HSE06-D3(BJ) against r²SCAN+rVV10": {"on_each_member's_sign": {"agree": 1, "disagree": 0, "too_close_to_tell": 1}, "on_each_pair's_order": {"agree": 1, "disagree": 0}, "mean_difference": -0.17, "mean_absolute_difference_as_percent_of_the_mean_size": 136.0, "mean_absolute_difference_in_changes_between_members_as_percent_of_their_mean_size": 16.0}, "rev-vdW-DF2 against r²SCAN+rVV10": {"on_each_member's_sign": {"agree": 1, "disagree": 0, "too_close_to_tell": 1}, "on_each_pair's_order": {"agree": 1, "disagree": 0}, "mean_difference": -0.17, "mean_absolute_difference_as_percent_of_the_mean_size": 136.0, "mean_absolute_difference_in_changes_between_members_as_percent_of_their_mean_size": 80.0}, "RPBE against r²SCAN+rVV10": {"on_each_member's_sign": {"agree": 1, "disagree": 0, "too_close_to_tell": 1}, "on_each_pair's_order": {"agree": 1, "disagree": 0}, "mean_difference": 0.575, "mean_absolute_difference_as_percent_of_the_mean_size": 460.0, "mean_absolute_difference_in_changes_between_members_as_percent_of_their_mean_size": 116.0}}}, {"quantity": "the reaction energy, in eV", "methods_and_checks": ["Plane-wave PAW DFT on slabs in the DFT code, with no zero-point terms. A learned potential proposed the structures, r²SCAN+rVV10 converged them, and any other method is a single point on those. This sort of step missed our check against measurements. Against 3 measured activation energies of hydrides' and HCl's sticking on Si(001) and Ge(001), with zero-point terms added and the lowest of our mechanisms for each, r²SCAN+rVV10 was off by 0.33 eV on average (98% of their mean size), and too low in each. On the same structures the error was 0.26 eV (77%) in HSE06-D3(BJ), 0.21 eV (62%) in rev-vdW-DF2, 0.19 eV (57%) in RPBE. An apparent activation energy of sticking is only a rough measure of the saddle's energy from the gas. RPBE has no dispersion term, so can put a state that dispersion binds, as it does a large adsorbed molecule, far too high. The methods' agreement is therefore also counted without it."], "members": [{"member": "(000-1) with bilayer steps, at two neighbouring atoms of a step's edge (bare Si and bare Si)", "note": "Its own record lists a doubt. The program warned of one of its states in RPBE.", "r²SCAN+rVV10": -3.11, "HSE06-D3(BJ)": -3.5, "rev-vdW-DF2": -3.1, "RPBE": -2.16, "ωB97M-V": -3.61}, {"member": "(000-1), at two neighbouring top atoms (bare C and bare C)", "note": "Its own record lists a doubt.", "r²SCAN+rVV10": -2.76, "HSE06-D3(BJ)": -3.18, "rev-vdW-DF2": -2.95, "RPBE": -1.88}, {"member": "(0001) with bilayer steps, at two neighbouring atoms of a step's edge (bare C and bare C)", "r²SCAN+rVV10": -1.79, "HSE06-D3(BJ)": -2.29, "rev-vdW-DF2": -2.03, "RPBE": -0.86, "ωB97M-V": -2.38}, {"member": "(0001), at two neighbouring top atoms (bare Si and bare Si)", "note": "Its own record lists a doubt.", "r²SCAN+rVV10": -3.19, "HSE06-D3(BJ)": -3.6, "rev-vdW-DF2": -3.19, "RPBE": -2.25}, {"member": "(11-20), at two bonded surface atoms (bare Si and bare C)", "r²SCAN+rVV10": -2.66, "HSE06-D3(BJ)": -2.98, "rev-vdW-DF2": -2.48, "RPBE": -1.42, "ωB97M-V": -2.86}], "agreement": {"margin": 0.03, "all methods but RPBE": {"on_each_member's_sign": {"agree": 5, "disagree": 0}, "on_each_pair's_order": {"agree": 10, "disagree": 0}}, "all methods": {"on_each_member's_sign": {"agree": 5, "disagree": 0}, "on_each_pair's_order": {"agree": 10, "disagree": 0}}, "HSE06-D3(BJ) against r²SCAN+rVV10": {"on_each_member's_sign": {"agree": 5, "disagree": 0}, "on_each_pair's_order": {"agree": 10, "disagree": 0}, "mean_difference": -0.408, "mean_absolute_difference_as_percent_of_the_mean_size": 15.1, "mean_absolute_difference_in_changes_between_members_as_percent_of_their_mean_size": 12.0}, "rev-vdW-DF2 against r²SCAN+rVV10": {"on_each_member's_sign": {"agree": 5, "disagree": 0}, "on_each_pair's_order": {"agree": 10, "disagree": 0}, "mean_difference": -0.048, "mean_absolute_difference_as_percent_of_the_mean_size": 4.6, "mean_absolute_difference_in_changes_between_members_as_percent_of_their_mean_size": 32.0}, "ωB97M-V against r²SCAN+rVV10": {"on_each_member's_sign": {"agree": 3, "disagree": 0}, "on_each_pair's_order": {"agree": 3, "disagree": 0}, "mean_difference": -0.43, "mean_absolute_difference_as_percent_of_the_mean_size": 17.1, "mean_absolute_difference_in_changes_between_members_as_percent_of_their_mean_size": 29.5}, "RPBE against r²SCAN+rVV10": {"on_each_member's_sign": {"agree": 5, "disagree": 0}, "on_each_pair's_order": {"agree": 10, "disagree": 0}, "mean_difference": 0.988, "mean_absolute_difference_as_percent_of_the_mean_size": 36.6, "mean_absolute_difference_in_changes_between_members_as_percent_of_their_mean_size": 22.8}}}, {"quantity": "the adsorption energy, in eV", "methods_and_checks": ["Plane-wave PAW DFT on slabs in the DFT code, with no zero-point terms. A learned potential proposed the structures, r²SCAN+rVV10 converged them, and any other method is a single point on those. This sort of step missed our check against measurements. Against 3 measured activation energies of hydrides' and HCl's sticking on Si(001) and Ge(001), with zero-point terms added and the lowest of our mechanisms for each, r²SCAN+rVV10 was off by 0.33 eV on average (98% of their mean size), and too low in each. On the same structures the error was 0.26 eV (77%) in HSE06-D3(BJ), 0.21 eV (62%) in rev-vdW-DF2, 0.19 eV (57%) in RPBE. An apparent activation energy of sticking is only a rough measure of the saddle's energy from the gas. RPBE has no dispersion term, so can put a state that dispersion binds, as it does a large adsorbed molecule, far too high. The methods' agreement is therefore also counted without it."], "members": [{"member": "(000-1), at two neighbouring top atoms (bare C and bare C)", "note": "Its own record lists a doubt. The program warned of one of its states in rev-vdW-DF2.", "r²SCAN+rVV10": -0.32, "HSE06-D3(BJ)": -0.46, "rev-vdW-DF2": -0.32, "RPBE": 0.2}, {"member": "(0001) with bilayer steps, at two neighbouring atoms of a step's edge (bare C and bare C)", "r²SCAN+rVV10": -0.24, "HSE06-D3(BJ)": -0.38, "rev-vdW-DF2": -0.26, "RPBE": 0.15, "ωB97M-V": -0.32}, {"member": "(0001), at two neighbouring top atoms (bare Si and bare Si)", "note": "Its own record lists a doubt.", "r²SCAN+rVV10": -0.25, "HSE06-D3(BJ)": -0.4, "rev-vdW-DF2": -0.28, "RPBE": 0.15}, {"member": "(11-20), at two bonded surface atoms (bare Si and bare C)", "r²SCAN+rVV10": -0.59, "HSE06-D3(BJ)": -0.79, "rev-vdW-DF2": -0.55, "RPBE": 0.21, "ωB97M-V": -0.72}], "agreement": {"margin": 0.03, "all methods but RPBE": {"on_each_member's_sign": {"agree": 4, "disagree": 0}, "on_each_pair's_order": {"agree": 5, "disagree": 0, "too_close_to_tell": 1}}, "all methods": {"on_each_member's_sign": {"agree": 0, "disagree": 4}, "on_each_pair's_order": {"agree": 0, "disagree": 4, "too_close_to_tell": 2}}, "HSE06-D3(BJ) against r²SCAN+rVV10": {"on_each_member's_sign": {"agree": 4, "disagree": 0}, "on_each_pair's_order": {"agree": 5, "disagree": 0, "too_close_to_tell": 1}, "mean_difference": -0.158, "mean_absolute_difference_as_percent_of_the_mean_size": 45.0, "mean_absolute_difference_in_changes_between_members_as_percent_of_their_mean_size": 17.0}, "rev-vdW-DF2 against r²SCAN+rVV10": {"on_each_member's_sign": {"agree": 4, "disagree": 0}, "on_each_pair's_order": {"agree": 5, "disagree": 0, "too_close_to_tell": 1}, "mean_difference": -0.0025, "mean_absolute_difference_as_percent_of_the_mean_size": 6.4, "mean_absolute_difference_in_changes_between_members_as_percent_of_their_mean_size": 20.5}, "ωB97M-V against r²SCAN+rVV10": {"on_each_member's_sign": {"agree": 2, "disagree": 0}, "on_each_pair's_order": {"agree": 1, "disagree": 0}, "mean_difference": -0.105, "mean_absolute_difference_as_percent_of_the_mean_size": 25.3, "mean_absolute_difference_in_changes_between_members_as_percent_of_their_mean_size": 14.3}, "RPBE against r²SCAN+rVV10": {"on_each_member's_sign": {"agree": 0, "disagree": 4}, "on_each_pair's_order": {"agree": 0, "disagree": 4, "too_close_to_tell": 2}, "mean_difference": 0.527, "mean_absolute_difference_as_percent_of_the_mean_size": 150.7, "mean_absolute_difference_in_changes_between_members_as_percent_of_their_mean_size": 120.5}}}]}